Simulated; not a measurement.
{"formula": "TbOAt", "space_group": "P4/nmm", "property": "band gap", "method": {"name": "HSE06, without phonons or spin–orbit coupling, but for the values that name the coupling", "program": "our DFT code", "known_error": "We have no test against measurement on compounds of Po or At, and in our tests on 56 of Tl, Pb or Bi, HSE06 without spin–orbit coupling missed the measured gap by 0.5 eV on average, and was usually too wide."}, "notes": ["HSE06's band edges were sought on its k-mesh, at points where the ground state's bands lie at or near their edges, and where its own levels pointed to a narrower gap. So a place that symmetry doesn't fix is usually taken from those bands, and is only rough.", "Real 4f levels can lie within the gap, and absorb light below it.", "In our tests on 16 gaps under 4 eV, HSE06 with the coupling was 0.2 eV narrower than measured on average, and it can be 1 eV narrower in an ionic crystal.", "Coordinates of k are in the reciprocal axes of the conventional cell.", "The remaining notes are on the crystal's structure and ground state.", "Nearly all the compounds of At from which the hull is built are copies of like elements' compounds, so a missing competing phase is likelier than usual.", "Tb is calculated as trivalent, with its 4f electrons held in the core, so their moment and levels are left out. Its PAW file is pslibrary's, regenerated with an added f projector that was set by agreement with VASP.", "The ground state's values with spin–orbit coupling are our DFT code's without it, plus the changes that VASP finds in r²SCAN, since our DFT code can't add it with our PAW files that hold 4f electrons in the core."], "caution": "The crystal's structure or ground state is in some doubt; see the notes after the results.", "values": {"band_gap_eV": 3.69, "gap_type": "indirect", "valence_top_at": "near k = (0.37, 0, 0)", "conduction_bottom_at": "near k = (0.46, 0.42, 0)", "least_direct_gap_eV": 3.92, "least_direct_gap_at": "Γ", "band_gap_with_spin_orbit_eV": 2.95, "least_direct_gap_with_spin_orbit_eV": 3.07}, "structure": {"origin_choice": 2, "cell": {"a": 3.97, "c": 9.476}, "sites": [["Tb", "2c", 0.25, 0.25, 0.1139], ["O", "2a", 0.75, 0.25, 0], ["At", "2c", 0.25, 0.25, 0.6756]], "relaxed_in": "r²SCAN+rVV10", "starting_structure": "a guess, made by putting other elements into another crystal's structure, with its cell estimated from like compounds, by learned potentials and a fit to DFT's volumes"}, "ground_state": {"method": "r²SCAN+rVV10", "program": "our DFT code", "energy_above_hull_meV_per_atom": 0, "band_gap_eV": 3.2, "band_gap_with_spin_orbit_eV": 2.46, "magnetic_order_without_4f_moments": "none"}, "notes_on_the_results": {"notes": ["The gap with spin–orbit coupling is HSE06's, less the 0.74 eV that the coupling takes from the gap in VASP's r²SCAN on this structure. That is only an estimate, and may be too wide, since VASP's band edges weren't searched for. The least direct gap with it is estimated in the same way. The coupling can't be added in our DFT code, since our PAW files with 4f electrons in the core are only scalar-relativistic.", "The remaining notes are on the crystal's structure and ground state.", "Tb's filled 4f level can really lie above the anions' bands, and narrow the gap greatly. Tb₂O₃'s measured optical gap is 3.8 eV (quoted by Gillen et al., arXiv:1208.0503), while in our test HSE06 gave 5.1 with Tb's 4f shell frozen. Spin–orbit coupling, left out unless a result names it, is strong in At. In our r²SCAN tests it raised four astatides' formation energies by 0.2 eV per At atom, lowered KAtF₄'s by as much, and narrowed the astatides' gaps by up to 0.9 eV.", "The ground state's band edges weren't searched for again with spin–orbit coupling, so its gap with that may be too wide."]}, "run_times": {"this_property": ["Our DFT code, HSE06 single point with band energies (6 atoms, 36 k-points, bands at 5 k-points): 46 s on 16 vCPUs (Intel Xeon)."]}}